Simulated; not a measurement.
{"formula": "SiAs", "space_group": "C2/m", "property": "point defect", "of": {"defect": "O on As's site", "site": ["As", "4i", 0.3342, 0, 0.3282]}, "method": {"name": "HSE06 supercell at one k-point, with the atoms held where r²SCAN+rVV10 left them after a search in PBEsol, and corrected for its size", "program": "VASP 6.6.1, with our DFT code for the band gap and the permittivities, and pydefect 0.10.1 for the correction", "known_error": "Twenty donors' levels were 0.13 eV from measured ones on average, but the eight deeper than 0.1 eV were 0.3 off and the worst 1.2."}, "notes": ["Only the nearest neighbours are listed, so longer bonds may be left out.", "The remaining notes are on the crystal's structure and ground state.", "The gap in r²SCAN+rVV10 is typically 20 to 30% too narrow, by our tests."], "caution": "Some of these results are doubtful; see the notes after them.", "values": {"host_band_gap_eV": 1.52, "stable_charges": [1, -1], "transition_levels": [{"charges": "+1/-1", "above_valence_band_eV": 0.41, "below_conduction_band_eV": 1.11}]}, "structure": {"cell": {"a": 16.235, "b": 3.67, "c": 9.63, "beta": 107.04}, "sites": [["Si", "4i", 0.0665, 0, 0.0901], ["Si", "4i", 0.2629, 0, 0.7063], ["Si", "4i", 0.368, 0, 0.5853], ["As", "4i", 0.0383, 0, 0.322], ["As", "4i", 0.3342, 0, 0.3282], ["As", "4i", 0.3496, 0, 0.9524]], "relaxed_in": "r²SCAN+rVV10", "starting_structure": "a calculated one from the Open Quantum Materials Database"}, "ground_state": {"method": "r²SCAN+rVV10", "program": "our DFT code", "energy_above_hull_meV_per_atom": 0, "magnetic_order": "none"}, "notes_on_the_results": {"notes": ["Charges from +1 to −1 were calculated, in a supercell of 48 atoms whose images lie 9.8 Å apart. There, at one mean-value k-point, away from Γ, VASP relaxed eleven defect structures with PBEsol, and then, with r²SCAN+rVV10, the best at each charge that the defect held. A relaxation stops, often at its first step in the second functional, once it is predicted to gain under 4 meV more in the first or 8 meV in the second, and that gain is counted. One that runs out of steps may have up to 50 meV left. The size correction (after Kumagai and Oba) uses a static permittivity of 7.7 to 11.7 by axis. Of three sites it is on the one that is lowest at a charge of +1, by 0.07 and 0.14 eV in PBEsol. Its other charges were started only there, and on another site its levels may differ.", "VASP then ran HSE06 on three of the defect's structures and on the perfect cell, with the atoms held. Those are the states that were stable in r²SCAN or might become so, and the hybrid hasn't tested any other charge. The valence-band top is the perfect cell's highest level, moved by r²SCAN's step from its k-point to the true top, and the gap of 1.5 eV is HSE06's by our DFT code.", "As the Fermi level rises through the gap, the defect's charge goes from +1 to −1. (+1/−1) lies 0.41 eV above the valence-band top and 1.11 eV below the conduction-band bottom. It takes more than one electron at once (negative U), and there the charge 0 lies 0.33 eV higher by a hydrogen-like estimate.", "Counting from the valence-band top, the study from r²SCAN+rVV10's energies, in the same gap, has (+1/−1) at 0.31 eV.", "At a charge of +1, it has 3 Si at 1.85 to 1.90 Å, where As had 3 Si at 2.38 Å, and lies 1.1 Å off the site. At a charge of −1, it has 2 Si at 1.66 to 1.70 Å, where As had 3 Si at 2.38 Å (of which 1 Si is now 2.87 Å away), and lies 1.0 Å off the site, and one Si atom has moved 0.7 Å towards the defect's site."]}, "run_times": {"this_property": ["Our DFT code, r²SCAN single point, 2 runs (12 atoms): 6 s (36 k-points) and 26 s (144 k-points) on 4 vCPUs (Intel Xeon).", "Our DFT code, r²SCAN single point with band energies, 5 runs (12 atoms): from 7 s (36 k-points, bands at 15 k-points) to 22 s (36 k-points, bands at 90 k-points) on 4 vCPUs, summing to 61 s.", "Our DFT code, HSE06 single point with band energies (12 atoms, 60 k-points, bands at 4 k-points): 1.9 min on 16 vCPUs (AMD EPYC).", "Our DFT code, r²SCAN DFPT Γ-point phonons, permittivity and Born charges with their ground state (12 atoms, 96 k-points, further k-points of its own for the field's response): 77 s on 16 vCPUs (AMD EPYC).", "pydefect, finite-size charge corrections, 12 runs: 2 to 3 s each on 4 vCPUs (AMD EPYC), summing to 27 s.", "Its runs, timed or not, include those on the perfect crystal, and the semilocal search for the defect's structures."]}}